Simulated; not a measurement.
{"formula": "Ra3MnTa2O9", "space_group": "P-3m1", "property": "magnetic ordering temperature, exchange couplings and magnons", "method": {"name": "r²SCAN+U (U = 1.7 eV on Mn) fit to collinear orders' energies, with a classical Monte Carlo", "program": "The DFT code and UppASD 6.0.2", "known_error": "On oxides and fluorides with a U it was mostly too low, and came within a quarter of the measured ordering temperature for 7 of 9 in our first test but only 1 of 11 in a second, where it gave 0.1 to 2 times the measured one, and it was far too high for a ferromagnetic iodide."}, "notes": ["These values belong to the calculated collinear order, which may well not be the real one, and another order would have others.", "The couplings are from the energies of collinear orders, with the relaxed crystal held. 6 runs were made, in cells of up to 30 atoms. The k-meshes have 24 to 36 points.", "They are fitted to E = −Σ J e·e over pairs of unit vectors, so a positive J favours parallel spins. There are 3 couplings, out to 9.4 Å, which take in those of longer bonds. They have as many terms as there are energies, so nothing tests the fit.", "The model leaves out anisotropy, which can hold a collinear order against a small gain.", "The Curie–Weiss temperature is much rougher than an ordering temperature, and can have the wrong sign where couplings compete.", "A coupling's neighbours are the number of such pairs that an atom of its first site has, on average.", "With the same couplings, quantum spins S would have mean-field and Curie–Weiss temperatures (S + 1)/S times as large as these classical ones.", "With a U the couplings and magnons may still be too strong. Classical spins order too low, which can hide that in the temperature.", "The values leave out spin–orbit coupling.", "The remaining notes are on the crystal's structure and ground state.", "Nearly all the compounds of Ra from which the hull is built are copies of like elements' compounds, so a missing competing phase is likelier than usual.", "In our tests on oxides of divalent Mn or Ni, the gap in r²SCAN with a U was mostly too narrow, by up to 1.8 eV.", "r²SCAN+U can choose the wrong magnetic order, or give one to a crystal that really has none."], "caution": "Some of these results are doubtful; see the notes after them.", "values": {"neel_temperature_K": null, "mean_field_temperature_K": null, "curie_weiss_temperature_K": -14, "model_keeps_the_order": false, "magnon_bandwidth_meV": null, "mean_spins_with_what_they_induce_μB": {"Mn": 5.0}, "chief_couplings": [{"pair": "Mn–Mn", "distance_Å": 5.9, "neighbours": 6, "spins": "67% opposed", "J_meV": -0.54}, {"pair": "Mn–Mn", "distance_Å": 7.26, "neighbours": 2, "spins": "parallel", "J_meV": -0.04}, {"pair": "Mn–Mn", "distance_Å": 9.36, "neighbours": 12, "spins": "67% opposed", "J_meV": -0.03}]}, "structure": {"cell": {"a": 5.902, "c": 7.262}, "sites": [["Ra", "1a", 0, 0, 0], ["Ra", "2d", "1/3", "2/3", 0.337], ["Mn", "1b", 0, 0, 0.5], ["Ta", "2d", "1/3", "2/3", 0.828], ["O", "3e", 0.5, 0, 0], ["O", "6i", 0.1757, 0.8243, 0.6817]], "relaxed_in": "r²SCAN+U (U = 1.7 eV on Mn)", "starting_structure": "a guess, made by putting other elements into another crystal's structure, with its cell estimated from like compounds, by learned potentials and a fit to DFT's volumes"}, "ground_state": {"method": "r²SCAN+U", "program": "dft", "energy_above_hull_meV_per_atom": 0, "magnetic_order": "antiferromagnetic"}, "notes_on_the_results": {"notes": ["All of one atom's couplings add up to: Mn +1.11 meV. In such a sum each counts as positive where it favours this order. In the model, parallel spins lie 2.4 meV per spin above this order, with the structure held.", "Cooled in UppASD, the model ends in a spiral or canted state, 0.30 meV per spin below this order. That gain is 34.9% of the cooled state's energy. In that state the Mn–Mn pairs at 5.90 Å that are parallel in this order have a mean cosine of −0.50, and the Mn–Mn pairs at 5.90 Å that are opposed in this order have a mean cosine of −0.50.", "In a classical Monte Carlo (UppASD) the cooled state orders at 2.8 K, against 6.6 K in mean field. Since that state isn't the collinear order that was calculated, neither of its temperatures is given as a value."]}, "run_times": {"this_property": ["r²SCAN+U single point, 4 runs (30 atoms, 24 k-points, spin-polarised): 32 to 44 s each on 16 vCPUs (Intel Xeon), summing to 2.6 min.", "r²SCAN+U single point, 2 runs (30 atoms, 36 k-points, spin-polarised): 1.7 to 1.8 min each on 4 vCPUs (Intel Xeon).", "UppASD, classical Heisenberg Monte Carlo temperature scan with the model's ground state (2 spins and 20 couplings per cell, supercells of some thousands of spins): 24 s on 16 vCPUs (Intel Xeon).", "Together these used 61 vCPU-minutes."]}}